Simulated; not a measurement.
{"formula": "Ba2Ag5Zn5", "space_group": "Pmmm", "property": "plasma frequency and Fermi velocity", "method": {"name": "r²SCAN", "program": "The DFT code and BoltzTraP2 26.3.1", "known_error": "In our tests on 28 metals, its plasma frequencies missed the measured ones by 13% in the median and were mostly too high, most of all in the magnets Fe and FeSn, at 1.7 and 2.6 times the measured."}, "notes": ["BoltzTraP2 interpolated the bands from 6764 irreducible k-points. The sums over the Fermi surface are at 300 K, without spin–orbit coupling. The plasma frequency is Drude's, unscreened. All electrons are taken to have one mean free path λ, which isn't calculated. Correlations that make electrons heavier are left out."], "structure": {"cell": {"a": 4.456, "b": 5.614, "c": 10.234}, "sites": [["Ba", "1a", 0, 0, 0], ["Ba", "1g", 0, 0.5, 0.5], ["Ag", "1d", 0.5, 0, 0.5], ["Ag", "2q", 0, 0, 0.3193], ["Ag", "2r", 0, 0.5, 0.1721], ["Zn", "1f", 0.5, 0.5, 0], ["Zn", "4v", 0.5, 0.2495, 0.2463]], "relaxed_in": "r²SCAN", "starting_structure": "a calculated one from the Alexandria database"}, "values": {"plasma_frequency_eV": 5.1, "rms_fermi_velocity_1e5_m_per_s": 6.95, "resistivity_times_mean_free_path_1e-16_ohm_m2": 14.6, "lowest_plasma_frequency_eV": 3.91, "highest_plasma_frequency_eV": 6.38, "resistivity_times_mean_free_path_along_best_axis_1e-16_ohm_m2": 10.3, "resistivity_times_mean_free_path_along_worst_axis_1e-16_ohm_m2": 22.0}, "ground_state": {"method": "r²SCAN", "program": "dft", "energy_above_hull_meV_per_atom": 61, "magnetic_order": "none"}, "notes_on_the_results": {"notes": ["The plasma frequency is 6.38 eV along a, 4.69 along b and 3.91 along c, with a root mean square of 5.10. On their own k-mesh, these sums have 0.44 states per eV and atom at the Fermi level.", "The resistivity times λ is 10.3 × 10⁻¹⁶ Ω m² along a, 16.0 along b and 22.0 along c, with a harmonic mean of 14.6."]}, "run_times": {"this_property": ["r²SCAN single point with band energies, 19 runs (12 atoms, 168 k-points): from 13 s (bands at 320 k-points) to 45 s (bands at 833 k-points) on 16 vCPUs, summing to 9.2 min.", "BoltzTraP2, band interpolation and Boltzmann transport, 5 runs (12 atoms, 8 bands): from 8 s (64 irreducible k-points) to 45 s (2,499 irreducible k-points) on 4 vCPUs (AMD EPYC), summing to 81 s.", "BoltzTraP2, band interpolation and Boltzmann transport (12 atoms, 8 bands, 6,764 irreducible k-points): 2.5 min on 32 vCPUs (AMD EPYC).", "Together these used 3.9 vCPU-hours."]}}